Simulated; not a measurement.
{"film": "amorphous In–Zn oxide (In:Zn = 1:5)", "defect": "two H in an oxygen vacancy", "method": "Plane-wave PAW DFT in VASP 6.6.1, with the potentials In_d, Ga_d_GW, Zn, O and H, at 450 eV, in a periodic amorphous cell of about 72 metal atoms, made self-consistent at the one k-point (¼, ¼, ¼). Each run begins with a rough one in PBEsol, which in a charged cell gives a BRMIX warning, as it starts from neutral atoms. Every run is a single point at a structure that r²SCAN relaxed in our DFT code, in a cell that a learned potential had quenched. A defect's structure is a minimum from a search about one site. It needn't be the lowest there, nor its charge the stable one. The cell has one defect for about 100 O, and a uniform background cancels any charge. Its O are matched to the perfect film's by the least movement, which also names any vacant site, and a distance from the defect is from the nearest of that site and its H. r²SCAN and LAK are meta-GGAs, and HSE06 is a screened hybrid. A quadrupole coupling, as NMR sees it, is C_Q = eQV_zz/h, where V_zz is the largest principal value in size of the electric field gradient at the nucleus, with the atoms at rest and no spin. η is that tensor's asymmetry, from 0 to 1, and near 1 the sign of C_Q means little. Q is 2.85783 for ²H, −25.58 for ¹⁷O, 772 for ¹¹⁵In, 107 for ⁷¹Ga and 122 for ⁶⁷Zn, in mb (Pyykkö, Mol. Phys. 116, 1328, 2018), the last good to 8%. The cores are frozen, so their polarisation is left out. The atoms described are any H, any hydroxyl's O, the nearest metal to any H on metal and, where electrons are trapped, the nearby metal or pair of metals whose spheres gain most s electrons in r²SCAN. Beside an H, those must also match the metals that hold the electrons in our DFT code. If that leaves no O or no metal, the most changed one is added, which is that within 4 Å whose 1s level the defect moves most, up or down. In, Ga and Zn count as bonded to O within 2.65, 2.35 and 2.5 Å, and to H within 2.45, 2.2 and 2.25, and H to O within 1.3.", "film's_making": "The film is modelled by 6 cubic, periodic and stoichiometric cells of 150 atoms, with no surface and no hydrogen of their own. A learned potential cooled each from a melt, at 30 K/ps from 1,900 to 700 K, at no pressure. Most compositions were cooled more slowly, but those like this one then tend to crystallise. 2 more of this film's cells were dropped for beginning to crystallise. r²SCAN relaxed the cells to zero pressure, though a cube keeps a shear stress of about 1 GPa, and aged them: it put a vacancy (neutral, and +2) or a proton at each O, or a hydride beside each metal atom, relaxed, undid that and relaxed again, and kept any form that was over 0.04 eV lower with no O–O or metal–metal bond. A wider search can still find lower ones. A sputtered or ALD film isn't made so, and its structure may differ.", "known_errors": "Against PySCF's r²SCAN with all electrons in 11 small molecules, the gradients at In, Ga and Zn were on average 10 to 12% too small with the usual potentials, and 2 to 4% with semicore ones, which free the next s and p shells. With either they were about 4% too small at O, and 3% too large at H. In four cells of amorphous InGaZnO₄, semicore potentials raised In's by 10%, Ga's by 9% and Zn's by 4%. No value here is corrected for that. In five defects' cells with the usual potentials, a cutoff of 600 eV or four k-points moved an element's in r²SCAN by under 1% on average. No larger cell was tried, and no second code has repeated a film.", "lab_check": "Against seven measured couplings of Zn, Ga and O in crystalline oxides and hydroxides, r²SCAN's median miss was 20%, which misses our bar of 15%, LAK's 20% and HSE06's 18%. r²SCAN's were 20 to 26% too small at three Ga, 43% at the one Zn, and up to 17% too large at three O. With semicore potentials, which we tried afterwards, its median miss was 18%. We found none at In or H, or in a film.", "series": "Quadrupole couplings: pairs of H in oxygen vacancies in amorphous In–Zn oxide (In:Zn = 1:5)", "cell": {"name": "cell 5, site 147", "atoms_with_no_defect": "In12 Zn60 O78", "side_Å": 12.18, "film's_density_g/cm³": 5.92}, "charge": "+2", "hydrogen_is": "one H on metal and a hydroxyl", "metals_about_the_vacant_site_in_the_perfect_film": "In2Zn2", "atoms_within_4_Å_of_the_defect_or_described_below,_by_their_numbers_in_this_cell,_xyz_in_Å": "the vacant site: 0.10 0.31 0.21; H 149: 0.00 0.00 0.00; H 150: -1.93 1.79 1.44; O 105: -2.54 1.03 1.26; Zn 57: -0.37 0.54 -1.55; O 146: -0.93 3.22 1.85; In 3: 1.90 -1.16 0.73; Zn 54: -3.09 3.85 1.48; In 11: -1.30 -0.61 1.90; Zn 39: -3.37 1.49 -0.58; O 120: 0.71 -0.77 2.39; O 124: -3.23 2.99 3.34; Zn 70: -0.17 3.06 0.00; O 143: -1.31 0.71 3.80; In 9: -3.58 0.91 3.37; Zn 66: -1.37 2.83 3.86; O 85: 1.69 2.57 0.60; O 113: -3.06 3.48 -0.56; O 91: -1.84 -2.17 0.53; O 86: 1.01 -0.21 -2.72; O 141: 1.25 -2.58 -0.66; O 77: -2.39 0.31 -1.74; O 112: -0.47 2.47 -1.77; Zn 43: -2.60 -1.54 -1.30; O 123: 3.27 -0.26 -0.50; Zn 38: 1.03 3.05 2.37; Zn 24: 0.68 -2.15 -2.68; In 1: -0.48 -3.60 -0.23; In 0: 3.26 1.96 -0.60; O 101: -3.10 -1.39 2.97; O 99: -1.27 -2.51 -2.48; Zn 65: 0.69 0.40 3.98; O 135: -5.13 3.93 1.44; Zn 62: 3.01 -0.30 -2.58; O 139: -5.41 0.30 2.65; O 111: -5.30 1.71 -0.66", "nuclei": [{"nucleus": "²H of atom 149", "is": "an H on metal", "neighbours_(and_how_many_O_each_metal_has)": "Zn at 1.68 Å (3 O), In at 2.34 Å (4 O), In at 2.38 Å (5 O); nearest O at 2.61 and 2.89 Å", "C_Q_MHz": {"r²SCAN": 0.046, "LAK": 0.048, "HSE06": 0.048}, "η": {"r²SCAN": 0.32, "LAK": 0.33, "HSE06": 0.33}}, {"nucleus": "²H of atom 150", "is": "a hydroxyl's H", "neighbours_(and_how_many_O_each_metal_has)": "nearest O at 0.995 and 1.79 Å; its O has Zn at 2.07 Å (4 O), In at 2.15 Å (5 O), In at 2.35 Å (6 O)", "C_Q_MHz": {"r²SCAN": 0.205, "LAK": 0.203, "HSE06": 0.206}, "η": {"r²SCAN": 0.05, "LAK": 0.05, "HSE06": 0.06}}, {"nucleus": "¹⁷O of atom 105", "is": "a hydroxyl's O", "neighbours_(and_how_many_O_each_metal_has)": "Zn at 2.07 Å (4 O), In at 2.15 Å (5 O), In at 2.35 Å (6 O); H at 0.995 Å", "from_the_defect_Å": 0.99, "in_the_perfect_film": "Zn at 1.91 Å (4 O), In at 2.08 Å (6 O), In at 2.13 Å (6 O)", "moved_from_there_Å": 0.24, "in_the_perfect_film_in_r²SCAN": {"C_Q_MHz": 4.36, "η": 0.54}, "C_Q_MHz": {"r²SCAN": -4.49, "LAK": -4.88, "HSE06": -4.45}, "η": {"r²SCAN": 0.71, "LAK": 0.61, "HSE06": 0.74}}, {"nucleus": "⁶⁷Zn of atom 57", "is": "the nearest metal to an H on metal", "neighbours": "O at 1.95, 1.96 and 2.04 Å; H at 1.68 Å; nearest metal Zn at 2.97 Å", "from_the_defect_Å": 1.68, "in_the_perfect_film": "O at 1.93, 1.97, 2.00 and 2.01 Å; nearest metal Zn at 2.77 Å", "moved_from_there_Å": 0.17, "in_the_perfect_film_in_r²SCAN": {"C_Q_MHz": -14.3, "η": 0.12}, "C_Q_MHz": {"r²SCAN": 15.3, "LAK": 15.7, "HSE06": 15.6}, "η": {"r²SCAN": 0.52, "LAK": 0.51, "HSE06": 0.52}}], "other_atoms_within_4_Å": {"columns": "the atom (and its neighbours), its distance from the defect in Å, C_Q in MHz in the perfect film in r²SCAN, the same here in r²SCAN, LAK and HSE06, and η here in r²SCAN", "rows": ["O 146 (InZn4) 1.79 2.44 -2.53 -2.47 -2.56 0.94", "In 3 (4 O and 1 H, was 5 O) 2.34 -180 -239 -236 -255 0.45", "Zn 54 (5 O) 2.36 -14.6 8.8 9.1 8.9 0.17", "In 11 (5 O and 1 H, was 6 O) 2.38 -184 231 229 244 0.73", "Zn 39 (4 O) 2.50 16.1 -20.1 -20.5 -21.0 0.94", "O 120 (In2Zn, was In2Zn2) 2.51 4.24 5.45 5.03 5.75 0.39", "O 124 (InZn3) 2.60 1.85 2.38 2.20 2.52 0.56", "Zn 70 (4 O) 2.61 -18.9 -22.3 -22.6 -23.4 0.42", "O 143 (In2Zn3) 2.66 1.08 1.17 1.10 1.28 0.83", "In 9 (6 O) 2.68 189 185 -184 -197 1.00", "Zn 66 (4 O) 2.69 -19.5 -26.8 -27.2 -28.2 0.38", "O 85 (In2Zn2) 2.79 -2.86 -3.28 -3.04 -3.45 0.24", "O 113 (InZn3) 2.86 -2.97 -3.06 -2.88 -3.23 0.36", "O 91 (In2Zn2) 2.89 2.24 2.34 2.22 2.46 0.40", "O 86 (Zn4) 2.91 -1.75 -1.83 -1.74 -1.87 0.19", "O 141 (In3Zn) 2.95 2.30 2.41 2.24 2.59 0.87", "O 77 (Zn4) 2.97 1.95 1.85 1.82 1.87 0.49", "O 112 (InZn3) 2.99 1.94 2.00 1.94 2.07 0.34", "Zn 43 (4 O) 3.29 -17.6 -19.1 -19.4 -20.0 0.34", "O 123 (In2Zn2) 3.30 3.75 4.21 4.03 4.40 0.61", "Zn 38 (4 O) 3.35 -26.2 -21.8 -22.0 -22.7 0.25", "Zn 24 (4 O) 3.50 11.8 14.1 14.5 14.3 0.33", "In 1 (5 O, was 4 O) 3.64 -209 -231 -231 -244 0.18", "In 0 (5 O) 3.65 335 323 319 341 0.68", "O 101 (In2Zn3) 3.71 -0.98 -1.36 -1.30 -1.45 0.83", "O 99 (InZn4, was Zn4) 3.75 2.63 2.72 2.59 2.83 0.23", "Zn 65 (4 O) 3.81 12.3 17.0 17.2 17.3 0.14", "O 135 (Zn4) 3.85 5.09 5.32 5.00 5.53 0.15", "Zn 62 (5 O) 3.97 7.0 6.2 6.3 6.1 0.16", "O 139 (InZn3) 3.97 1.54 1.88 1.82 1.97 0.82", "O 111 (Zn4) 3.98 -1.88 1.87 1.78 1.94 0.86"]}, "run_times": ["r²SCAN ground state, with core levels and field gradients, in VASP, 2 runs (150 to 151 atoms): 380 to 381 s each on 16 vCPUs (Intel Xeon).", "LAK ground state, with core levels and field gradients, in VASP (151 atoms): 435 s on 16 vCPUs (AMD EPYC).", "HSE06 ground state, with core levels and field gradients, in VASP (151 atoms): 2,098 s on 16 vCPUs (AMD EPYC)."]}